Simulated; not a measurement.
{"material": "ErS on AlGaN₂(0001)", "family": "contacts to nitride semiconductors", "design": {"semiconductor": "AlGaN2", "face": "(0001)", "contact": "ErS"}, "name": "ErS on AlGaN₂(0001)", "semiconductor": "AlGaN2", "semiconductor_face": "(0001)", "contact": "ErS", "contact_structure": "relaxed from COD 1527342", "contact_space_group": "Fm-3m", "spin": "none, so any magnetic order is left out", "terminating_element": null, "segregated_element": null, "method": "Periodic cells of alternating semiconductor and contact, each with two interfaces and its own orientation of the contact, which takes the strain. The learned potential PET-MAD chose each cell's endings and arrangement. Our DFT code then relaxed all but the semiconductor's middle in r²SCAN (PAW, 480 eV). A barrier joins r²SCAN's Fermi level to the bulk's HSE06 band edges through the electrostatic potential in that middle, with spin–orbit coupling in the valence edge. It is the named face's, and the interface energy is the mean of that face's and the opposite one's. The interface energy is against the bulk semiconductor and the strained contact, whose strain energy is the learned potential's, at the chemical potentials given, which are in the middle of any range that is left free, and against the pure element for any added atoms. That with no reservoir has each cell at the potentials that favour it least, of those that the two crystals allow with the difference between the two mixed elements held as given. A relaxation has settled once its forces are under 0.12 eV/Å and the next step promises under 0.03 eV, or once they are under 0.35 eV/Å and two steps have gained under 0.03 eV.", "check_against_measurements": {"summary": "This method failed its comparison with measurements on such contacts. Against published electron barriers of 13 contacts on GaN and AlN, it was 1.16 eV off (root mean square), though studies of n-type and p-type layers differ by more than that among themselves. Within one study, the difference between two contacts was 1.00 eV off, which is worse than the 0.42 eV of predicting none. AlGaN₂, BN, most compounds and interface energies are unchecked. That comparison came before the search was made to favour stoichiometric faces, and a rerun of most of its cases was still worse than predicting none. The calculated gaps of GaN and AlN are 3.15 and 5.61 eV, against a measured 3.43 (Liu et al., MRS Proceedings) and 6.02 (Physical Review B 82, 075208, 2010). So these values are this method's, and aren't known to be a real contact's.", "properties": {}}, "known_limit": "Where our DFT code holds a lanthanide's 4f shell in the core, it uses pslibrary's PAW files with an added f projector. That projector was set by agreement with VASP, so a repeat in VASP isn't wholly independent.", "notes": ["across this face the ordered alloy is a stack of pure planes, and each face is tried with only three of its four endings, so which parent compound's layer the contact meets, and a surplus of up to a plane, needn't be a preference", "on this polar face the barrier is rough, as the potential's slope in the semiconductor's middle is followed in a straight line to the face", "the 4f electrons of Er are held in the core, as for a trivalent atom", "every interface is clean and at 0 K; the search lets the outer 3 to 4 Å of each crystal mix, which for a reactive metal can take up most or all of the contact, as that may be only 11 Å thick", "the search is short and can miss the lowest arrangement, and the barriers have no image lowering or band bending", "the k-mesh is shifted to leave out the zone's centre, so states at a band's very edge aren't sampled; a negative barrier means that the Fermi level lies in the band, and its size is rough", "VASP supplied the band edges' small steps from the k-mesh to the true extrema, and the spin–orbit shift", "the learned potential was given Y in place of Er", "the two mixed elements' chemical potentials differ as the energies of formation of AlN and GaN do, or as nearly as the contact allows", "in choosing the cells, any more or less N than a stoichiometric face has was priced at whichever end of the semiconductor's range of chemical potentials favours it least", "AlGaN₂ is an ordered crystal, which stands for the alloy with equal parts", "the search could add or remove outer atoms, so the element that meets the contact needn't be the one that usually ends this face"], "caution": "Some of these results are doubtful; see the notes after them.", "electron_barrier_eV": 0.83, "hole_barrier_eV": 3.35, "hse06_band_gap_eV": 4.18, "interface_energy_J_per_m2": 0.06, "interface_energy_with_no_reservoir_J_per_m2": 1.13, "values_are": "means over the cells", "cells_without_a_result": 0, "barrier_standard_error_eV": 0.48, "barrier_standard_error_is": "from these cells' scatter", "chemical_potentials_against_the_elements_eV": {"Al": -2.6, "Ga": -0.65, "N": -0.65, "Er": -2.24, "S": -2.24}, "cells": [{"contact_face": "(100)", "contact_strains_percent": [0.1, -3.6], "area_angstrom2": 42.8, "formula": "Al20Er15Ga24N45S15", "electron_barrier_eV": 1.32, "hole_barrier_eV": 2.87, "interface_energy_J_per_m2": 0.33, "rough_electron_barrier_at_the_opposite_face_eV": 0.69, "k_mesh": [6, 4, 1], "largest_force_eV_per_angstrom": 0.032, "relaxation_settled": true, "thickest_mixed_layer_angstrom": 0.0, "contact_atoms": 30, "contact_atoms_over_3.6_angstrom_from_the_semiconductors": 18, "structure_from_the_learned_potential": {"lattice_angstrom": [[0.0, 5.448, 0.0], [-7.864, -2.724, 0.0], [-3.648, 0.792, 38.085]], "species": ["Er", "Er", "Er", "S", "S", "S", "S", "S", "S", "Er", "Er", "Er", "N", "N", "N", "N", "N", "Ga", "Ga", "Ga", "Ga", "Ga", "N", "N", "N", "N", "N", "Al", "Al", "Al", "Al", "Al", "N", "N", "N", "N", "N", "Ga", "Ga", "Ga", "Ga", "Ga", "N", "N", "N", "N", "N", "Al", "Al", "Al", "Al", "Al", "N", "N", "N", "N", "N", "Ga", "Ga", "Ga", "Ga", "Ga", "N", "N", "N", "N", "N", "Al", "Al", "Al", "Al", "Al", "N", "N", "N", "N", "N", "Ga", "Ga", "Ga", "Ga", "Ga", "Al", "Al", "N", "N", "N", "N", "N", "Al", "Al", "Al", "N", "Ga", "Ga", "N", "N", "Ga", "Ga", "N", "N", "Er", "Er", "Er", "S", "S", "S", "Er", "S", "S", "Er", "Er", "S", "Er", "Er", "Er", "S", "S", "S"], "cartesian_positions_angstrom": [[-0.006, 1.251, -16.257], [-5.25, 1.25, -16.223], [-2.625, 3.974, -16.183], [-0.003, 3.973, -16.201], [-5.251, -1.473, -16.179], [-2.627, 1.25, -16.129], [-0.005, 1.174, -13.5], [-5.239, 1.246, -13.455], [-2.639, 3.971, -13.434], [-2.589, 1.242, -12.478], [-5.29, -1.486, -12.474], [-0.003, 3.82, -12.308], [-1.553, 2.669, -10.679], [-6.314, -0.055, -10.68], [-0.0, 5.323, -10.58], [-4.698, 2.822, -10.55], [-3.17, 0.101, -10.549], [-0.002, 1.717, -9.911], [-6.23, 1.792, -9.871], [-1.636, 4.517, -9.872], [-4.702, -0.817, -9.773], [-3.163, 1.908, -9.772], [0.0, 1.8, -7.948], [-6.275, 1.803, -7.927], [-1.588, 4.528, -7.928], [-4.72, -0.891, -7.871], [-3.142, 1.834, -7.87], [0.0, 5.437, -7.342], [-6.308, -0.003, -7.309], [-1.555, 2.722, -7.309], [-4.726, 2.729, -7.29], [-3.137, 0.005, -7.291], [-6.299, 0.0, -5.435], [-3.142, 0.002, -5.424], [-4.724, 2.726, -5.423], [-0.001, -0.002, -5.456], [-1.567, 2.724, -5.435], [-7.864, -0.915, -4.753], [-4.722, -0.903, -4.75], [-6.298, 1.816, -4.752], [-1.568, 4.54, -4.752], [-3.144, 1.821, -4.75], [-7.864, -0.908, -2.798], [-4.718, -0.908, -2.798], [-6.291, 1.816, -2.798], [-1.573, 4.54, -2.798], [-3.145, 1.816, -2.798], [-6.291, 0.0, -2.226], [-3.145, 0.0, -2.226], [-4.718, 2.724, -2.226], [0.0, 0.0, -2.226], [-1.573, 2.724, -2.226], [-6.291, 0.0, -0.334], [-3.145, 0.0, -0.334], [-4.718, 2.724, -0.334], [0.0, 0.0, -0.334], [-1.573, 2.724, -0.334], [-7.864, -0.908, 0.334], [-4.718, -0.908, 0.334], [-6.291, 1.816, 0.334], [-1.573, 4.54, 0.334], [-3.145, 1.816, 0.334], [-7.864, -0.908, 2.3], [-4.718, -0.908, 2.3], [-6.291, 1.816, 2.3], [-1.573, 4.54, 2.3], [-3.145, 1.816, 2.3], [-6.291, 0.0, 2.872], [-3.145, 0.0, 2.872], [-4.718, 2.724, 2.872], [0.0, 0.0, 2.872], [-1.573, 2.724, 2.872], [-6.292, 0.002, 4.762], [-3.15, 0.0, 4.787], [-4.726, 2.723, 4.772], [0.005, -0.001, 4.773], [-1.572, 2.724, 4.787], [-7.848, -0.911, 5.42], [-4.735, -0.911, 5.421], [-6.292, 1.806, 5.432], [-1.564, 4.549, 5.413], [-3.157, 1.825, 5.413], [-1.542, 2.707, 7.87], [-3.175, -0.016, 7.873], [-6.291, 1.803, 7.395], [0.025, 1.813, 7.387], [-4.741, -0.91, 7.389], [-1.556, 4.549, 7.42], [-3.162, 1.826, 7.42], [-6.291, 0.011, 8.035], [-7.812, 2.74, 7.974], [-4.771, 2.739, 7.974], [-6.292, -0.047, 9.921], [-0.017, 1.805, 10.682], [-4.708, -0.92, 10.678], [0.03, 0.005, 9.888], [-4.752, 2.728, 9.889], [-3.161, 1.838, 10.125], [-1.559, 4.56, 10.12], [-3.157, 0.002, 9.805], [-1.564, 2.725, 9.8], [-6.296, 1.733, 11.232], [-0.941, 1.988, 13.464], [-3.753, -0.737, 13.448], [-6.279, -0.385, 13.731], [-1.012, 4.717, 13.34], [-3.682, 1.993, 13.328], [-6.278, -0.656, 16.388], [-1.041, 2.009, 16.27], [-3.654, -0.718, 16.256], [-3.673, 2.007, 16.262], [-1.022, -0.714, 16.277], [-6.28, 2.075, 16.347], [-1.034, 2.035, 19.064], [-6.278, 2.045, 19.132], [-3.654, -0.69, 19.05], [-6.276, -0.679, 19.153], [-3.656, 2.034, 19.056], [-1.035, -0.688, 19.076]]}, "structure_relaxed_in_r2scan": {"lattice_angstrom": [[0.0, 5.448, 0.0], [-7.864, -2.724, 0.0], [-3.651, 0.833, 37.805]], "species": ["Er", "Er", "Er", "S", "S", "S", "S", "S", "S", "Er", "Er", "Er", "N", "N", "N", "N", "N", "Ga", "Ga", "Ga", "Ga", "Ga", "N", "N", "N", "N", "N", "Al", "Al", "Al", "Al", "Al", "N", "N", "N", "N", "N", "Ga", "Ga", "Ga", "Ga", "Ga", "N", "N", "N", "N", "N", "Al", "Al", "Al", "Al", "Al", "N", "N", "N", "N", "N", "Ga", "Ga", "Ga", "Ga", "Ga", "N", "N", "N", "N", "N", "Al", "Al", "Al", "Al", "Al", "N", "N", "N", "N", "N", "Ga", "Ga", "Ga", "Ga", "Ga", "Al", "Al", "N", "N", "N", "N", "N", "Al", "Al", "Al", "N", "Ga", "Ga", "N", "N", "Ga", "Ga", "N", "N", "Er", "Er", "Er", "S", "S", "S", "Er", "S", "S", "Er", "Er", "S", "Er", "Er", "Er", "S", "S", "S"], "cartesian_positions_angstrom": [[-0.012, 1.233, -16.091], [-5.252, 1.234, -16.076], [-2.629, 3.962, -16.055], [-0.006, 3.957, -16.007], [-5.256, -1.49, -15.98], [-2.631, 1.237, -15.927], [-0.008, 1.163, -13.372], [-5.25, 1.238, -13.344], [-2.636, 3.964, -13.332], [-2.604, 1.222, -12.495], [-5.282, -1.504, -12.486], [-0.008, 3.819, -12.305], [-1.548, 2.674, -10.638], [-6.316, -0.053, -10.64], [0.001, 5.307, -10.529], [-4.707, 2.834, -10.526], [-3.156, 0.113, -10.524], [-0.001, 1.711, -9.922], [-6.228, 1.789, -9.874], [-1.636, 4.515, -9.873], [-4.702, -0.811, -9.786], [-3.16, 1.914, -9.786], [0.0, 1.801, -7.924], [-6.274, 1.804, -7.901], [-1.589, 4.529, -7.9], [-4.719, -0.886, -7.858], [-3.144, 1.838, -7.857], [0.0, 5.437, -7.349], [-6.307, -0.002, -7.314], [-1.556, 2.722, -7.313], [-4.725, 2.734, -7.299], [-3.138, 0.01, -7.299], [-6.297, -0.0, -5.422], [-3.142, 0.004, -5.414], [-4.721, 2.728, -5.414], [0.0, -0.003, -5.443], [-1.566, 2.724, -5.422], [-7.863, -0.915, -4.758], [-4.72, -0.902, -4.755], [-6.296, 1.816, -4.758], [-1.567, 4.54, -4.758], [-3.143, 1.822, -4.755], [-7.864, -0.908, -2.798], [-4.718, -0.908, -2.798], [-6.291, 1.816, -2.798], [-1.573, 4.54, -2.798], [-3.145, 1.816, -2.798], [-6.291, 0.0, -2.226], [-3.145, 0.0, -2.226], [-4.718, 2.724, -2.226], [0.0, 0.0, -2.226], [-1.573, 2.724, -2.226], [-6.291, 0.0, -0.334], [-3.145, 0.0, -0.334], [-4.718, 2.724, -0.334], [0.0, 0.0, -0.334], [-1.573, 2.724, -0.334], [-7.864, -0.908, 0.334], [-4.718, -0.908, 0.334], [-6.291, 1.816, 0.334], [-1.573, 4.54, 0.334], [-3.145, 1.816, 0.334], [-7.864, -0.908, 2.3], [-4.718, -0.908, 2.3], [-6.291, 1.816, 2.3], [-1.573, 4.54, 2.3], [-3.145, 1.816, 2.3], [-6.291, 0.0, 2.872], [-3.145, 0.0, 2.872], [-4.718, 2.724, 2.872], [0.0, 0.0, 2.872], [-1.573, 2.724, 2.872], [-6.29, 0.001, 4.757], [-3.147, -0.004, 4.771], [-4.725, 2.722, 4.759], [0.008, -0.002, 4.759], [-1.57, 2.72, 4.771], [-7.849, -0.915, 5.432], [-4.732, -0.915, 5.431], [-6.29, 1.807, 5.445], [-1.56, 4.545, 5.42], [-3.157, 1.821, 5.42], [-1.552, 2.708, 7.893], [-3.165, -0.016, 7.893], [-6.291, 1.804, 7.398], [0.019, 1.806, 7.385], [-4.735, -0.918, 7.385], [-1.553, 4.544, 7.39], [-3.164, 1.821, 7.39], [-6.29, -0.002, 8.049], [-7.822, 2.733, 8.006], [-4.759, 2.732, 8.005], [-6.29, -0.058, 9.907], [-0.033, 1.81, 10.734], [-4.682, -0.914, 10.734], [0.026, -0.01, 9.908], [-4.743, 2.714, 9.908], [-3.151, 1.821, 10.22], [-1.566, 4.546, 10.221], [-3.137, 0.002, 9.787], [-1.579, 2.726, 9.788], [-6.291, 1.702, 11.168], [-0.941, 2.033, 13.504], [-3.77, -0.694, 13.503], [-6.287, -0.444, 13.721], [-1.05, 4.765, 13.382], [-3.662, 2.039, 13.384], [-6.286, -0.638, 16.328], [-1.051, 2.05, 16.253], [-3.656, -0.679, 16.25], [-3.685, 2.045, 16.26], [-1.024, -0.673, 16.263], [-6.287, 2.085, 16.31], [-1.033, 2.055, 19.016], [-6.283, 2.073, 19.06], [-3.671, -0.67, 19.009], [-6.284, -0.654, 19.056], [-3.665, 2.055, 18.995], [-1.037, -0.666, 19.003]]}}, {"contact_face": "(111)", "contact_strains_percent": [-5.6, -5.6], "area_angstrom2": 34.3, "formula": "Al16Er15Ga15N34S12", "electron_barrier_eV": 0.35, "hole_barrier_eV": 3.83, "interface_energy_J_per_m2": -0.22, "rough_electron_barrier_at_the_opposite_face_eV": 1.94, "k_mesh": [6, 6, 1], "largest_force_eV_per_angstrom": 0.029, "relaxation_settled": true, "thickest_mixed_layer_angstrom": 0.9, "contact_atoms": 27, "contact_atoms_over_3.6_angstrom_from_the_semiconductors": 15, "structure_from_the_learned_potential": {"lattice_angstrom": [[6.291, 0.0, 0.0], [-3.145, 5.448, 0.0], [-1.494, 1.047, 37.372]], "species": ["S", "S", "S", "Er", "Er", "N", "N", "N", "Er", "Ga", "Ga", "Ga", "N", "N", "N", "N", "Al", "Al", "Al", "Al", "N", "N", "N", "N", "Ga", "Ga", "Ga", "Ga", "N", "N", "N", "N", "Al", "Al", "Al", "Al", "N", "N", "N", "N", "Ga", "Ga", "Ga", "Ga", "N", "N", "N", "N", "Al", "Al", "Al", "Al", "N", "N", "N", "N", "Ga", "Ga", "Ga", "Ga", "Al", "N", "N", "N", "N", "Al", "Al", "Al", "Er", "N", "N", "N", "Er", "Er", "S", "S", "S", "Er", "Er", "Er", "S", "S", "S", "Er", "Er", "Er", "S", "S", "S", "Er", "Er", "Er"], "cartesian_positions_angstrom": [[0.434, 2.568, -14.248], [3.601, 0.77, -14.241], [3.586, 4.412, -14.239], [2.577, 2.628, -12.352], [-0.583, 4.457, -12.348], [1.087, 3.697, -11.163], [1.972, 0.763, -10.955], [4.393, 2.995, -10.946], [0.088, 1.955, -10.162], [3.504, 1.419, -9.861], [-2.094, 4.643, -9.85], [1.766, 4.88, -9.826], [3.148, 1.813, -7.952], [-1.572, 4.538, -7.941], [0.01, 1.829, -7.892], [1.564, 4.521, -7.864], [-0.008, 5.432, -7.322], [-1.562, 2.722, -7.325], [-0.006, 0.019, -7.299], [1.579, 2.715, -7.314], [-0.001, 0.001, -5.418], [-1.579, 2.729, -5.438], [3.136, 0.0, -5.435], [1.582, 2.72, -5.425], [1.57, 4.539, -4.76], [3.148, 1.815, -4.754], [-1.577, 4.54, -4.752], [0.0, 1.822, -4.764], [1.573, 4.54, -2.798], [3.145, 1.816, -2.798], [-1.573, 4.54, -2.798], [0.0, 1.816, -2.798], [0.0, 0.0, -2.226], [-1.573, 2.724, -2.226], [3.145, 0.0, -2.226], [1.573, 2.724, -2.226], [0.0, 0.0, -0.334], [-1.573, 2.724, -0.334], [3.145, 0.0, -0.334], [1.573, 2.724, -0.334], [1.573, 4.54, 0.334], [3.145, 1.816, 0.334], [-1.573, 4.54, 0.334], [0.0, 1.816, 0.334], [1.573, 4.54, 2.3], [3.145, 1.816, 2.3], [-1.573, 4.54, 2.3], [0.0, 1.816, 2.3], [0.0, 0.0, 2.872], [-1.573, 2.724, 2.872], [3.145, 0.0, 2.872], [1.573, 2.724, 2.872], [0.035, 0.024, 4.758], [-1.572, 2.682, 4.757], [3.144, 0.001, 4.884], [1.533, 2.744, 4.758], [1.654, 4.541, 5.389], [3.103, 1.888, 5.39], [-1.615, 4.469, 5.39], [-0.001, 1.817, 5.499], [-0.0, 5.448, 7.313], [-1.537, 4.406, 7.366], [1.669, 4.637, 7.366], [3.01, 1.851, 7.366], [-0.001, 1.815, 7.483], [0.185, 0.005, 8.084], [1.473, 2.882, 8.086], [4.629, 2.56, 8.085], [3.142, -0.0, 10.574], [-2.244, 5.445, 9.878], [4.263, 1.939, 9.879], [1.119, 3.504, 9.879], [-0.004, 1.815, 10.832], [3.142, 3.631, 10.872], [-1.024, 3.669, 12.798], [5.192, 0.002, 12.798], [2.114, 1.77, 12.798], [-2.114, 5.442, 14.552], [4.194, 1.822, 14.551], [1.051, 3.617, 14.551], [3.142, 3.629, 16.245], [3.142, -0.003, 16.231], [-0.003, 1.814, 16.244], [2.094, 1.811, 17.968], [-1.051, 3.627, 17.968], [2.093, 5.444, 17.967], [1.047, -0.002, 19.705], [4.191, 1.812, 19.701], [1.047, 3.63, 19.705], [3.147, 3.624, 21.408], [-0.003, 5.444, 21.416], [-0.009, 1.814, 21.409]]}, "structure_relaxed_in_r2scan": {"lattice_angstrom": [[6.291, 0.0, 0.0], [-3.145, 5.448, 0.0], [-1.482, 1.067, 36.866]], "species": ["S", "S", "S", "Er", "Er", "N", "N", "N", "Er", "Ga", "Ga", "Ga", "N", "N", "N", "N", "Al", "Al", "Al", "Al", "N", "N", "N", "N", "Ga", "Ga", "Ga", "Ga", "N", "N", "N", "N", "Al", "Al", "Al", "Al", "N", "N", "N", "N", "Ga", "Ga", "Ga", "Ga", "N", "N", "N", "N", "Al", "Al", "Al", "Al", "N", "N", "N", "N", "Ga", "Ga", "Ga", "Ga", "Al", "N", "N", "N", "N", "Al", "Al", "Al", "Er", "N", "N", "N", "Er", "Er", "S", "S", "S", "Er", "Er", "Er", "S", "S", "S", "Er", "Er", "Er", "S", "S", "S", "Er", "Er", "Er"], "cartesian_positions_angstrom": [[0.422, 2.542, -14.12], [3.591, 0.748, -14.108], [3.577, 4.389, -14.108], [2.554, 2.606, -12.272], [-0.59, 4.424, -12.27], [1.061, 3.646, -11.098], [1.974, 0.749, -10.924], [4.377, 2.997, -10.911], [0.063, 1.918, -10.158], [3.507, 1.413, -9.835], [-2.101, 4.651, -9.826], [1.757, 4.876, -9.808], [3.145, 1.813, -7.917], [-1.568, 4.534, -7.91], [0.013, 1.834, -7.898], [1.566, 4.523, -7.83], [-0.004, 5.431, -7.319], [-1.561, 2.722, -7.325], [-0.003, 0.016, -7.311], [1.578, 2.72, -7.317], [0.002, 0.004, -5.413], [-1.576, 2.726, -5.424], [3.138, -0.0, -5.419], [1.58, 2.72, -5.413], [1.572, 4.539, -4.772], [3.147, 1.814, -4.762], [-1.576, 4.54, -4.762], [0.002, 1.82, -4.768], [1.573, 4.54, -2.798], [3.145, 1.816, -2.798], [-1.573, 4.54, -2.798], [0.0, 1.816, -2.798], [0.0, 0.0, -2.226], [-1.573, 2.724, -2.226], [3.145, 0.0, -2.226], [1.573, 2.724, -2.226], [0.0, 0.0, -0.334], [-1.573, 2.724, -0.334], [3.145, 0.0, -0.334], [1.573, 2.724, -0.334], [1.573, 4.54, 0.334], [3.145, 1.816, 0.334], [-1.573, 4.54, 0.334], [0.0, 1.816, 0.334], [1.573, 4.54, 2.3], [3.145, 1.816, 2.3], [-1.573, 4.54, 2.3], [0.0, 1.816, 2.3], [0.0, 0.0, 2.872], [-1.573, 2.724, 2.872], [3.145, 0.0, 2.872], [1.573, 2.724, 2.872], [0.036, 0.018, 4.759], [-1.575, 2.683, 4.759], [3.145, 0.0, 4.816], [1.538, 2.746, 4.759], [1.634, 4.555, 5.402], [3.102, 1.862, 5.402], [-1.59, 4.48, 5.402], [-0.0, 1.816, 5.495], [-0.0, 5.448, 7.514], [-1.529, 4.407, 7.363], [1.665, 4.644, 7.364], [3.008, 1.844, 7.364], [0.0, 1.816, 7.472], [0.195, 0.01, 8.095], [1.466, 2.887, 8.095], [4.63, 2.549, 8.095], [3.142, -0.006, 10.718], [-2.22, 5.447, 9.873], [4.256, 1.921, 9.873], [1.108, 3.524, 9.873], [-0.002, 1.812, 10.836], [3.144, 3.627, 10.874], [-1.024, 3.663, 12.706], [5.202, 0.002, 12.709], [2.113, 1.777, 12.708], [-2.11, 5.442, 14.436], [4.199, 1.823, 14.437], [1.053, 3.616, 14.436], [3.145, 3.626, 16.076], [3.144, -0.006, 16.065], [-0.002, 1.811, 16.076], [2.094, 1.812, 17.743], [-1.051, 3.624, 17.748], [2.098, 5.442, 17.743], [1.05, -0.004, 19.435], [4.192, 1.809, 19.43], [1.048, 3.629, 19.435], [3.148, 3.625, 21.09], [0.001, 5.446, 21.098], [-0.004, 1.814, 21.09]]}}], "notes_on_the_results": {"notes": ["in cell 2 the two interfaces together hold much more N than the semiconductor's formula gives, as the search could add and remove atoms; a real contact with less N to draw on could have another barrier", "a negative interface energy may mean that the two crystals gain by reacting, or may come from where a free chemical potential was put in its range. The barrier is that of the arrangements found, and another search could give a different one", "the search could add or remove atoms at the chemical potentials given, as if from a reservoir, and the interface energy includes what that gained; had the two crystals been their only source, with pure elements left over or the alloy's proportions shifted, the same cells would give 1.13 J/m², or less if those elements reacted in turn"]}, "run_times": ["structure search with the learned potential PET-MAD, 2 runs (92 to 119 atoms): 620 to 629 s each on 16 vCPUs (AMD EPYC).", "r²SCAN relaxation in our DFT code, 2 runs (92 to 119 atoms): 224 to 403 s each on 16 vCPUs (Intel Xeon).", "r²SCAN single point in our DFT code (119 atoms): 546 s on 16 vCPUs (Intel Xeon).", "r²SCAN single point in our DFT code (92 atoms): 284 s on 16 vCPUs (Intel Xeon)."]}